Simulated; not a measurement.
{"formula": "FeSO4·H2O", "space_group": "C2/c", "property": "relaxed structure and ground state", "method": {"name": "optB88-vdW", "program": "VASP 6.6.1", "in_general": "The crystal is relaxed with density functional theory in VASP, a plane-wave PAW code, using optB88-vdW, a nonlocal van der Waals functional, with spin. DFT starts from a learned potential's guess (PET-MAD or PET-OMat) where that lies near the starting structure, and from the starting structure too where the guess goes far. A few collinear magnetic orders are tried wherever a moment survives, and the relaxation keeps the starting symmetry unless such an order lowers it. All this is at 0 K, for perfectly ordered crystals, without zero-point energy, spin–orbit coupling or a Hubbard U. VASP gives the energies, forces and stresses, and our own optimiser moves the atoms and the cell, with the stress corrected for the finite cutoff.", "caveats": ["This functional's exchange is a GGA's, which makes a magnetic insulator's gap far too narrow, or closes it. In our test rev-vdW-DF2 gave NiCl₂ 1.0 eV, where HSE06 gave 4.2."]}, "notes": ["This functional's exchange is a GGA's, which makes a magnetic insulator's gap far too narrow, or closes it. In our test rev-vdW-DF2 gave NiCl₂ 1.0 eV, where HSE06 gave 4.2."], "values": {"volume_Å3_per_atom": 10.15, "density_g_per_cm3": 3.09, "formation_energy_eV_per_atom": -1.254, "band_gap_eV": 0.49, "least_direct_gap_eV": 0.49, "magnetic_order": "antiferromagnetic", "net_spin_moment_μB_per_formula_unit": 0.0, "largest_atomic_spin_moment_μB": 3.33}, "structure": {"cell": {"a": 7.008, "b": 7.652, "c": 7.596, "beta": 116.29}, "sites": [["Fe", "4c", 0.25, 0.25, 0], ["H", "8f", 0.0866, 0.031, 0.7065], ["S", "4e", 0, 0.4086, 0.25], ["O", "4e", 0, 0.8936, 0.25], ["O", "8f", 0.0117, 0.2992, 0.094], ["O", "8f", 0.1944, 0.4748, 0.8375]], "relaxed_in": "optB88-vdW", "starting_structure": "a measured one from the Crystallography Open Database", "before_relaxation": {"space_group": "C2/c", "cell": {"a": 7.116, "b": 7.518, "c": 7.599, "beta": 116.31}, "sites": [["Fe", "4c", 0.25, 0.25, 0], ["H", "8f", 0.0475, 0.0166, 0.6871], ["S", "4e", 0, 0.3962, 0.25], ["O", "4e", 0, 0.8989, 0.25], ["O", "8f", 0.0289, 0.2839, 0.1058], ["O", "8f", 0.1868, 0.4918, 0.8499]]}}, "measured": ["Measured at 298 K: a = 7.116 Å, b = 7.518 Å, c = 7.599 Å and β = 116.31° (Kaduk, Acta Crystallographica B, 2002; COD 2103101). The relaxed volume is 0.2% larger. In the measured cell, the relaxed fractional coordinates put every atom but H within 0.19 Å of its measured place, and every H within 0.28 Å. A measured place of H is often rough, above all where it was found with X-rays, which hardly see H and put it too near the atom that it is bonded to."], "notes_on_the_results": {"notes": ["Relaxed FeSO₄·H₂O: space group C2/c, 18 atoms in the primitive cell, 10.15 Å³ per atom, 3.09 g/cm³", "Neighbours: Fe has 6 O (2 at 2.05, 2 at 2.12 and 2 at 2.22 Å) [FeO₆ octahedron, angles 85 to 95°]. H has 1 O at 0.99 Å, and faces 1 O at 1.76 Å (O–H···O 156°). S has 4 O (2 at 1.48 and 2 at 1.51 Å). O1 has 2 H at 0.99 Å (109° apart) and 2 Fe at 2.22 Å (Fe–O–Fe 121°). O2 has 1 S at 1.48 Å and 1 Fe at 2.12 Å (S–O–Fe 134°). O3 has 1 S at 1.51 Å and 1 Fe at 2.05 Å (S–O–Fe 131°). The shortest Fe–Fe distance is 3.86 Å.", "DFT ends in this structure both from the starting structure and from a learned potential's guess.", "Formation energy: −1.254 eV per atom, from ferromagnetic bcc Fe (space group Im-3m), H₂ molecules, orthorhombic S₈ (space group Fddd) and O₂ molecules.", "Magnetism: antiferromagnetic, with no net moment. Spins are opposed in all of the Fe–Fe pairs at 3.86 Å and in all at 5.19 Å. The spins form alternating (100) layers, 3.1 Å apart. The moments within atomic spheres, whose radii are about 0.4 of each atom's shortest bond and so grow with it, are Fe ±3.33, O3 ±0.03 μB.", "This is the lowest state found from ten collinear starts. On the structure relaxed from parallel spins, rougher runs with fewer k-points give the states these energies in meV per Fe, by the share of Fe–Fe pairs that are opposed: this order (all at 3.86 Å and all at 5.19 Å), −20; all at 3.86 Å and half at 5.19 Å, −16.4; all at 3.86 Å and none at 5.19 Å, −14.7; half at 3.86 Å and half at 5.19 Å, −9.1; parallel, 0. With the full k-points, and relaxed only where that promised a gain, this state lies 25 meV per Fe below parallel spins. Relaxing this order promised next to no gain, so its structure is the one to which the parallel start relaxed. The list leaves out further states, from −8.8 up.", "Band gap (optB88-vdW): 0.49 eV, direct. That is in the zone of the magnetic cell, which is twice as large as the crystal's primitive cell and folds its bands."]}, "run_times": {"this_calculation": ["VASP, optB88-vdW single point, 17 runs: from 39 s (18 atoms, 48 k-points, light settings) to 13 min (36 atoms, 64 k-points, spin-polarised) on 32 vCPUs, summing to 77 min.", "The learned potential PET-OMat, finite-difference Hessian to precondition DFT's relaxation, 2 runs (18 atoms): 11 to 16 s each on 4 vCPUs (AMD EPYC).", "VASP, optB88-vdW relaxation, 2 runs (18 atoms, spin-polarised): 11 min (32 k-points, 8 steps) and 11 min (48 k-points, 5 steps) on 32 vCPUs (AMD EPYC).", "VASP, optB88-vdW single point with band energies (36 atoms, 64 k-points, bands at 149 k-points, spin-polarised): 43 min on 32 vCPUs (Intel Xeon).", "Together these used 76 vCPU-hours."]}}